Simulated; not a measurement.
{"formula": "GdCrO4", "space_group": "I4_122", "property": "infrared spectrum", "method": {"name": "r²SCAN+U (U = 1 eV on Cr), from the harmonic vibrations at Γ and the Born charges, with those charges from Berry phases, and with the electronic permittivity in HSE06", "program": "dft", "known_error": "In our tests of r²SCAN on 200 measured infrared and Raman lines of 41 crystals, half of the frequencies were within 1.6% and nine in ten within 7%, soft ones worst, but no intensity was compared with a measurement; none of those tests was on a magnet."}, "notes": ["In our tests HSE06's electronic permittivity was 5% below the measured one in MnO, and 7 to 25% below PBEsol+U's in four oxides.", "By symmetry, the optical modes are 3A1 + 5B1 + 3B2, seen in Raman spectra alone; 4A2, seen in infrared spectra alone; and 9E, seen in both Raman and infrared spectra.", "Only a few kinds of bond are examined in naming a mode's motion, so it may also stretch others.", "The lines are at their harmonic, transverse frequencies. Stability away from Γ wasn't calculated. Intensities are areas, averaged over directions and for a mole of the formula as it's written. A relative one has the largest as 100, and is null where symmetry forbids the line. Brackets give the direction of the field that is absorbed. Only the main shares of the kinetic energy are given.", "The remaining notes are on the crystal's structure and ground state.", "In our tests on oxides, the gap in r²SCAN with a U missed measured ones by 0.5 eV on average, and was about as often too wide as too narrow.", "r²SCAN+U can choose the wrong magnetic order, or give one to a crystal that really has none.", "With a U, an order of the d orbitals can distort a crystal far more than it really does."], "caution": "The crystal's structure or ground state is in some doubt; see the notes after the results.", "structure": {"cell": {"a": 7.195, "c": 6.306}, "sites": [["Gd", "4a", 0, 0, 0], ["Cr", "4b", 0, 0, 0.5], ["O", "16g", 0.0051, 0.6812, 0.9217]], "relaxed_in": "r²SCAN+U (U = 1 eV on Cr)", "starting_structure": "a measured one from the Crystallography Open Database"}, "values": {"infrared_active_lines": 13, "strongest_line_cm-1": 750, "its_intensity_km_per_mol": 2203, "total_intensity_km_per_mol": 5992, "highest_polar_longitudinal_frequency_cm-1": 939, "lines": [{"frequency_cm-1": 85, "symmetry": "B1", "relative_intensity": null, "raman_active": true, "kinetic_energy": "O 99%", "motion": "turns CrO₄ groups"}, {"frequency_cm-1": 110, "symmetry": "E (⊥ c)", "relative_intensity": 0, "raman_active": true, "kinetic_energy": "Gd 72%, Cr 17%"}, {"frequency_cm-1": 122, "symmetry": "B1", "relative_intensity": null, "raman_active": true, "kinetic_energy": "Gd 91%"}, {"frequency_cm-1": 152, "symmetry": "E (⊥ c)", "relative_intensity": 0, "raman_active": true, "kinetic_energy": "O 72%, Gd 17%"}, {"frequency_cm-1": 172, "symmetry": "E (⊥ c)", "relative_intensity": 18, "raman_active": true, "kinetic_energy": "Gd 37%, O 35%, Cr 27%"}, {"frequency_cm-1": 173, "symmetry": "A2 (∥ c)", "relative_intensity": 1, "raman_active": false, "kinetic_energy": "O 99%", "motion": "turns CrO₄ groups"}, {"frequency_cm-1": 197, "symmetry": "A2 (∥ c)", "relative_intensity": 36, "raman_active": false, "kinetic_energy": "O 56%, Gd 37%", "motion": "stretches Gd–O"}, {"frequency_cm-1": 240, "symmetry": "E (⊥ c)", "relative_intensity": 0, "raman_active": true, "kinetic_energy": "O 58%, Cr 33%", "motion": "stretches Gd–O"}, {"frequency_cm-1": 245, "symmetry": "B2", "relative_intensity": null, "raman_active": true, "kinetic_energy": "O 100%", "motion": "bends CrO₄ groups"}, {"frequency_cm-1": 249, "symmetry": "B1", "relative_intensity": null, "raman_active": true, "kinetic_energy": "O 51%, Cr 41%", "motion": "shifts CrO₄ groups"}, {"frequency_cm-1": 270, "symmetry": "E (⊥ c)", "relative_intensity": 7, "raman_active": true, "kinetic_energy": "O 95%", "motion": "turns CrO₄ groups"}, {"frequency_cm-1": 296, "symmetry": "E (⊥ c)", "relative_intensity": 0, "raman_active": true, "kinetic_energy": "O 77%, Cr 23%", "motion": "bends CrO₄ groups"}, {"frequency_cm-1": 314, "symmetry": "A1", "relative_intensity": null, "raman_active": true, "kinetic_energy": "O 100%", "motion": "bends CrO₄ groups"}, {"frequency_cm-1": 375, "symmetry": "A1", "relative_intensity": null, "raman_active": true, "kinetic_energy": "O 100%", "motion": "bends CrO₄ groups"}, {"frequency_cm-1": 378, "symmetry": "E (⊥ c)", "relative_intensity": 1, "raman_active": true, "kinetic_energy": "O 87%", "motion": "bends CrO₄ groups"}, {"frequency_cm-1": 395, "symmetry": "A2 (∥ c)", "relative_intensity": 6, "raman_active": false, "kinetic_energy": "O 54%, Cr 42%", "motion": "bends CrO₄ groups"}, {"frequency_cm-1": 422, "symmetry": "B1", "relative_intensity": null, "raman_active": true, "kinetic_energy": "O 72%, Cr 27%", "motion": "bends CrO₄ groups"}, {"frequency_cm-1": 439, "symmetry": "B2", "relative_intensity": null, "raman_active": true, "kinetic_energy": "O 100%", "motion": "bends CrO₄ groups"}, {"frequency_cm-1": 750, "symmetry": "E (⊥ c)", "relative_intensity": 100, "raman_active": true, "kinetic_energy": "O 74%, Cr 26%", "motion": "stretches Cr–O antisymmetrically"}, {"frequency_cm-1": 785, "symmetry": "B2", "relative_intensity": null, "raman_active": true, "kinetic_energy": "O 100%", "motion": "stretches Cr–O symmetrically"}, {"frequency_cm-1": 785, "symmetry": "A2 (∥ c)", "relative_intensity": 78, "raman_active": false, "kinetic_energy": "O 69%, Cr 31%", "motion": "stretches Cr–O antisymmetrically"}, {"frequency_cm-1": 799, "symmetry": "B1", "relative_intensity": null, "raman_active": true, "kinetic_energy": "O 74%, Cr 26%", "motion": "stretches Cr–O antisymmetrically"}, {"frequency_cm-1": 846, "symmetry": "E (⊥ c)", "relative_intensity": 24, "raman_active": true, "kinetic_energy": "O 69%, Cr 31%", "motion": "stretches Cr–O antisymmetrically"}, {"frequency_cm-1": 884, "symmetry": "A1", "relative_intensity": null, "raman_active": true, "kinetic_energy": "O 100%", "motion": "stretches Cr–O symmetrically"}]}, "ground_state": {"method": "r²SCAN+U", "program": "dft", "energy_above_hull_meV_per_atom": 0, "magnetic_order": "ferromagnetic"}, "notes_on_the_results": {"notes": ["The Born charges, as means over directions and each element's atoms, are 4.58 for Gd, 3.92 for Cr and −2.12 for O. A line's dipole needn't follow from the mean Born charges, since their principal values run from 2.49 to 5.27 for Cr and from −3.98 to −0.76 for O.", "The remaining notes are on the crystal's structure and ground state.", "The crystal's structure is within 0.1 Å of space group I4_1/amd.", "The crystal's relaxation began in space group I4_1/amd with 12 atoms in the primitive cell, and didn't keep that symmetry.", "Learned potentials relaxed some other structures of this formula and put them higher, and DFT didn't calculate them, so one may still be lower."]}, "run_times": {"this_property": ["r²SCAN+U finite-difference Γ-point phonons with their ground state (12 atoms, 256 k-points, spin-polarised): 4.3 min on 16 vCPUs (AMD EPYC).", "r²SCAN+U single point with Berry-phase polarisation (12 atoms, 7×7×7 k-mesh, spin-polarised): 43 s on 4 vCPUs (AMD EPYC).", "r²SCAN+U single point with Berry-phase polarisation, 10 runs (12 atoms, 7×7×7 k-mesh, spin-polarised): 28 to 59 s each on 16 vCPUs (AMD EPYC), summing to 8.0 min.", "HSE06 single point (12 atoms, 45 k-points, spin-polarised): 1.8 min on 16 vCPUs (AMD EPYC).", "HSE06 DFPT permittivity and Born charges with their ground state (12 atoms, 45 k-points, further k-points of its own for the field's response, spin-polarised): 2.7 min on 32 vCPUs (AMD EPYC).", "Together these used 5.2 vCPU-hours."]}}